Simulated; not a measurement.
{"series": "A molecule breaks one of a surface atom's bonds (the etchant: SF₄; the proton's relay: none; the surface: α-quartz SiO₂(0001) with 9.7 geminal silanols per nm²; the site: 1; the atom's end groups at first: F₂; the kind of bond: one to the solid; the earlier steps' gas: HF)", "what_changes": "the number of earlier steps on that atom", "about": "These values are gathered from the members' own records, and the series may have further members that aren't given here. A pair of members is compared in the methods that have both. The methods disagree on it if two put it in opposite orders, each by more than any stated margin, and it's otherwise too close to tell if one is within that margin. Signs are counted likewise. A percentage is null where the mean size is within the margin. Agreement between methods doesn't show that they're right.", "quantities": [{"quantity": "the barrier from the lowest earlier minimum on the surface to the saddle, in eV", "methods_and_checks": ["Plane-wave PAW DFT on slabs in VASP 6.6.1, with no zero-point terms. A learned potential proposed the structures, r²SCAN+rVV10 converged them, and any other method is a single point on those. Where 17 saddles from the same search were set against experiments, mostly for small molecules on silicon and metals, r²SCAN+rVV10's energy from the gas was off by 0.38 eV on average (70% of their mean size), and too low in 16. Against seven measured activation energies of eliminations from silanes, halodisilanes and germanes in the gas, r²SCAN+rVV10 with zero-point terms was off by 0.18 eV on average (8%), and missed our mark on the changes between like reactions (0.28 eV off, or about 100% of their mean size). On those molecules ωB97M-V (7%) and CCSD(T) (5%) met our marks. The highest step of one atom's removal didn't predict the measured activation energies of eight whole etches of Si and SiO₂, and missed our mark. Three of those, all by halogens or their atoms, had a stage for which no path to a stable product was found, and the other five were off by 0.8 eV on average (about 80%). These checks, and any counts of repeated searches, are from calculations in our DFT code, another code. The quickest 26 of 28 steps that were searched afresh in both codes had the same sort of outcome, though in one a search found only a part of the path. Their r²SCAN+rVV10 barriers and other energies differed by a mean 0.018 eV (under 2%), and by at most 0.05 eV but for two reaction energies (0.13 and 0.28 eV), whose searches probably found different products. The other 2 weren't compared. RPBE has no dispersion term, so can put a state that dispersion binds, as it does a large adsorbed molecule, far too high. The methods' agreement is therefore also counted without it. A value “on a cluster” is a hybrid's on the slab, corrected to the named method on a cluster that is cut from it, and so isn't independent of that hybrid's."], "members": [{"member": "0, (*O)₂SiF₂, bond to *O (a back bond)", "r²SCAN+rVV10": 2.21, "CCSD(T) on a cluster": 2.44, "HSE06-D3(BJ)": 2.51, "rev-vdW-DF2": 2.35, "RPBE": 3.19, "ωB97M-V on a cluster": 2.46}, {"member": "1, (*O)SiF₃, bond to *O (a back bond)", "note": "Its own record lists a doubt. Its saddle is very loose, or another motion's.", "r²SCAN+rVV10": 1.52, "HSE06-D3(BJ)": 1.67, "rev-vdW-DF2": 1.39, "RPBE": 1.78, "ωB97M-V on a cluster": 1.81}], "agreement": {"margin": 0.03, "all methods but CCSD(T) on a cluster and RPBE and ωB97M-V on a cluster": {"on_each_member's_sign": {"agree": 2, "disagree": 0}, "on_each_pair's_order": {"agree": 1, "disagree": 0}}, "all methods": {"on_each_member's_sign": {"agree": 2, "disagree": 0}, "on_each_pair's_order": {"agree": 1, "disagree": 0}}, "HSE06-D3(BJ) against r²SCAN+rVV10": {"on_each_member's_sign": {"agree": 2, "disagree": 0}, "on_each_pair's_order": {"agree": 1, "disagree": 0}, "mean_difference": 0.225, "mean_absolute_difference_as_percent_of_the_mean_size": 12.1, "mean_absolute_difference_in_changes_between_members_as_percent_of_their_mean_size": 21.7}, "rev-vdW-DF2 against r²SCAN+rVV10": {"on_each_member's_sign": {"agree": 2, "disagree": 0}, "on_each_pair's_order": {"agree": 1, "disagree": 0}, "mean_difference": 0.005, "mean_absolute_difference_as_percent_of_the_mean_size": 7.2, "mean_absolute_difference_in_changes_between_members_as_percent_of_their_mean_size": 39.1}, "RPBE against r²SCAN+rVV10": {"on_each_member's_sign": {"agree": 2, "disagree": 0}, "on_each_pair's_order": {"agree": 1, "disagree": 0}, "mean_difference": 0.62, "mean_absolute_difference_as_percent_of_the_mean_size": 33.2, "mean_absolute_difference_in_changes_between_members_as_percent_of_their_mean_size": 104.3}, "ωB97M-V on a cluster against r²SCAN+rVV10": {"on_each_member's_sign": {"agree": 2, "disagree": 0}, "on_each_pair's_order": {"agree": 1, "disagree": 0}, "mean_difference": 0.27, "mean_absolute_difference_as_percent_of_the_mean_size": 14.5, "mean_absolute_difference_in_changes_between_members_as_percent_of_their_mean_size": 5.8}}}, {"quantity": "the largest rise on the whole way from the reactants to the products, any desorption included, in eV", "methods_and_checks": ["Plane-wave PAW DFT on slabs in VASP 6.6.1, with no zero-point terms. A learned potential proposed the structures, r²SCAN+rVV10 converged them, and any other method is a single point on those. Where 17 saddles from the same search were set against experiments, mostly for small molecules on silicon and metals, r²SCAN+rVV10's energy from the gas was off by 0.38 eV on average (70% of their mean size), and too low in 16. Against seven measured activation energies of eliminations from silanes, halodisilanes and germanes in the gas, r²SCAN+rVV10 with zero-point terms was off by 0.18 eV on average (8%), and missed our mark on the changes between like reactions (0.28 eV off, or about 100% of their mean size). On those molecules ωB97M-V (7%) and CCSD(T) (5%) met our marks. The highest step of one atom's removal didn't predict the measured activation energies of eight whole etches of Si and SiO₂, and missed our mark. Three of those, all by halogens or their atoms, had a stage for which no path to a stable product was found, and the other five were off by 0.8 eV on average (about 80%). These checks, and any counts of repeated searches, are from calculations in our DFT code, another code. The quickest 26 of 28 steps that were searched afresh in both codes had the same sort of outcome, though in one a search found only a part of the path. Their r²SCAN+rVV10 barriers and other energies differed by a mean 0.018 eV (under 2%), and by at most 0.05 eV but for two reaction energies (0.13 and 0.28 eV), whose searches probably found different products. The other 2 weren't compared. RPBE has no dispersion term, so can put a state that dispersion binds, as it does a large adsorbed molecule, far too high. The methods' agreement is therefore also counted without it. A value “on a cluster” is a hybrid's on the slab, corrected to the named method on a cluster that is cut from it, and so isn't independent of that hybrid's."], "members": [{"member": "0, (*O)₂SiF₂, bond to *O (a back bond)", "r²SCAN+rVV10": 2.21, "CCSD(T) on a cluster": 2.44, "HSE06-D3(BJ)": 2.51, "rev-vdW-DF2": 2.35, "RPBE": 3.19, "ωB97M-V on a cluster": 2.46}, {"member": "1, (*O)SiF₃, bond to *O (a back bond)", "note": "Its own record lists a doubt. Its saddle is very loose, or another motion's.", "r²SCAN+rVV10": 1.52, "HSE06-D3(BJ)": 1.67, "rev-vdW-DF2": 1.39, "RPBE": 2.03, "ωB97M-V on a cluster": 1.81}], "agreement": {"margin": 0.03, "all methods but CCSD(T) on a cluster and RPBE and ωB97M-V on a cluster": {"on_each_member's_sign": {"agree": 2, "disagree": 0}, "on_each_pair's_order": {"agree": 1, "disagree": 0}}, "all methods": {"on_each_member's_sign": {"agree": 2, "disagree": 0}, "on_each_pair's_order": {"agree": 1, "disagree": 0}}, "HSE06-D3(BJ) against r²SCAN+rVV10": {"on_each_member's_sign": {"agree": 2, "disagree": 0}, "on_each_pair's_order": {"agree": 1, "disagree": 0}, "mean_difference": 0.225, "mean_absolute_difference_as_percent_of_the_mean_size": 12.1, "mean_absolute_difference_in_changes_between_members_as_percent_of_their_mean_size": 21.7}, "rev-vdW-DF2 against r²SCAN+rVV10": {"on_each_member's_sign": {"agree": 2, "disagree": 0}, "on_each_pair's_order": {"agree": 1, "disagree": 0}, "mean_difference": 0.005, "mean_absolute_difference_as_percent_of_the_mean_size": 7.2, "mean_absolute_difference_in_changes_between_members_as_percent_of_their_mean_size": 39.1}, "RPBE against r²SCAN+rVV10": {"on_each_member's_sign": {"agree": 2, "disagree": 0}, "on_each_pair's_order": {"agree": 1, "disagree": 0}, "mean_difference": 0.745, "mean_absolute_difference_as_percent_of_the_mean_size": 39.9, "mean_absolute_difference_in_changes_between_members_as_percent_of_their_mean_size": 68.1}, "ωB97M-V on a cluster against r²SCAN+rVV10": {"on_each_member's_sign": {"agree": 2, "disagree": 0}, "on_each_pair's_order": {"agree": 1, "disagree": 0}, "mean_difference": 0.27, "mean_absolute_difference_as_percent_of_the_mean_size": 14.5, "mean_absolute_difference_in_changes_between_members_as_percent_of_their_mean_size": 5.8}}}, {"quantity": "the saddle's energy from the gas, in eV", "methods_and_checks": ["Plane-wave PAW DFT on slabs in VASP 6.6.1, with no zero-point terms. A learned potential proposed the structures, r²SCAN+rVV10 converged them, and any other method is a single point on those. Where 17 saddles from the same search were set against experiments, mostly for small molecules on silicon and metals, r²SCAN+rVV10's energy from the gas was off by 0.38 eV on average (70% of their mean size), and too low in 16. Against seven measured activation energies of eliminations from silanes, halodisilanes and germanes in the gas, r²SCAN+rVV10 with zero-point terms was off by 0.18 eV on average (8%), and missed our mark on the changes between like reactions (0.28 eV off, or about 100% of their mean size). On those molecules ωB97M-V (7%) and CCSD(T) (5%) met our marks. The highest step of one atom's removal didn't predict the measured activation energies of eight whole etches of Si and SiO₂, and missed our mark. Three of those, all by halogens or their atoms, had a stage for which no path to a stable product was found, and the other five were off by 0.8 eV on average (about 80%). These checks, and any counts of repeated searches, are from calculations in our DFT code, another code. The quickest 26 of 28 steps that were searched afresh in both codes had the same sort of outcome, though in one a search found only a part of the path. Their r²SCAN+rVV10 barriers and other energies differed by a mean 0.018 eV (under 2%), and by at most 0.05 eV but for two reaction energies (0.13 and 0.28 eV), whose searches probably found different products. The other 2 weren't compared. RPBE has no dispersion term, so can put a state that dispersion binds, as it does a large adsorbed molecule, far too high. The methods' agreement is therefore also counted without it. A value “on a cluster” is a hybrid's on the slab, corrected to the named method on a cluster that is cut from it, and so isn't independent of that hybrid's."], "members": [{"member": "0, (*O)₂SiF₂, bond to *O (a back bond)", "r²SCAN+rVV10": 1.64, "CCSD(T) on a cluster": 1.95, "HSE06-D3(BJ)": 2.02, "rev-vdW-DF2": 1.82, "RPBE": 3.1, "ωB97M-V on a cluster": 1.97}, {"member": "1, (*O)SiF₃, bond to *O (a back bond)", "note": "Its own record lists a doubt. Its saddle is very loose, or another motion's.", "r²SCAN+rVV10": 1.11, "HSE06-D3(BJ)": 1.43, "rev-vdW-DF2": 1.12, "RPBE": 2.03, "ωB97M-V on a cluster": 1.49}], "agreement": {"margin": 0.03, "all methods but CCSD(T) on a cluster and RPBE and ωB97M-V on a cluster": {"on_each_member's_sign": {"agree": 2, "disagree": 0}, "on_each_pair's_order": {"agree": 1, "disagree": 0}}, "all methods": {"on_each_member's_sign": {"agree": 2, "disagree": 0}, "on_each_pair's_order": {"agree": 1, "disagree": 0}}, "HSE06-D3(BJ) against r²SCAN+rVV10": {"on_each_member's_sign": {"agree": 2, "disagree": 0}, "on_each_pair's_order": {"agree": 1, "disagree": 0}, "mean_difference": 0.35, "mean_absolute_difference_as_percent_of_the_mean_size": 25.5, "mean_absolute_difference_in_changes_between_members_as_percent_of_their_mean_size": 11.3}, "rev-vdW-DF2 against r²SCAN+rVV10": {"on_each_member's_sign": {"agree": 2, "disagree": 0}, "on_each_pair's_order": {"agree": 1, "disagree": 0}, "mean_difference": 0.095, "mean_absolute_difference_as_percent_of_the_mean_size": 6.9, "mean_absolute_difference_in_changes_between_members_as_percent_of_their_mean_size": 32.1}, "RPBE against r²SCAN+rVV10": {"on_each_member's_sign": {"agree": 2, "disagree": 0}, "on_each_pair's_order": {"agree": 1, "disagree": 0}, "mean_difference": 1.19, "mean_absolute_difference_as_percent_of_the_mean_size": 86.5, "mean_absolute_difference_in_changes_between_members_as_percent_of_their_mean_size": 101.9}, "ωB97M-V on a cluster against r²SCAN+rVV10": {"on_each_member's_sign": {"agree": 2, "disagree": 0}, "on_each_pair's_order": {"agree": 1, "disagree": 0}, "mean_difference": 0.355, "mean_absolute_difference_as_percent_of_the_mean_size": 25.8, "mean_absolute_difference_in_changes_between_members_as_percent_of_their_mean_size": 9.4}}}, {"quantity": "the adsorption energy, in eV", "methods_and_checks": ["Plane-wave PAW DFT on slabs in VASP 6.6.1, with no zero-point terms. A learned potential proposed the structures, r²SCAN+rVV10 converged them, and any other method is a single point on those. Where 17 saddles from the same search were set against experiments, mostly for small molecules on silicon and metals, r²SCAN+rVV10's energy from the gas was off by 0.38 eV on average (70% of their mean size), and too low in 16. Against seven measured activation energies of eliminations from silanes, halodisilanes and germanes in the gas, r²SCAN+rVV10 with zero-point terms was off by 0.18 eV on average (8%), and missed our mark on the changes between like reactions (0.28 eV off, or about 100% of their mean size). On those molecules ωB97M-V (7%) and CCSD(T) (5%) met our marks. The highest step of one atom's removal didn't predict the measured activation energies of eight whole etches of Si and SiO₂, and missed our mark. Three of those, all by halogens or their atoms, had a stage for which no path to a stable product was found, and the other five were off by 0.8 eV on average (about 80%). These checks, and any counts of repeated searches, are from calculations in our DFT code, another code. The quickest 26 of 28 steps that were searched afresh in both codes had the same sort of outcome, though in one a search found only a part of the path. Their r²SCAN+rVV10 barriers and other energies differed by a mean 0.018 eV (under 2%), and by at most 0.05 eV but for two reaction energies (0.13 and 0.28 eV), whose searches probably found different products. The other 2 weren't compared. RPBE has no dispersion term, so can put a state that dispersion binds, as it does a large adsorbed molecule, far too high. The methods' agreement is therefore also counted without it. A value “on a cluster” is a hybrid's on the slab, corrected to the named method on a cluster that is cut from it, and so isn't independent of that hybrid's."], "members": [{"member": "0, (*O)₂SiF₂, bond to *O (a back bond)", "r²SCAN+rVV10": -0.58, "CCSD(T) on a cluster": -0.48, "HSE06-D3(BJ)": -0.49, "rev-vdW-DF2": -0.53, "RPBE": -0.09, "ωB97M-V on a cluster": -0.49}, {"member": "1, (*O)SiF₃, bond to *O (a back bond)", "note": "Its own record lists a doubt.", "r²SCAN+rVV10": -0.36, "HSE06-D3(BJ)": -0.25, "rev-vdW-DF2": -0.27, "RPBE": 0.25, "ωB97M-V on a cluster": -0.26}], "agreement": {"margin": 0.03, "all methods but CCSD(T) on a cluster and RPBE and ωB97M-V on a cluster": {"on_each_member's_sign": {"agree": 2, "disagree": 0}, "on_each_pair's_order": {"agree": 1, "disagree": 0}}, "all methods": {"on_each_member's_sign": {"agree": 1, "disagree": 1}, "on_each_pair's_order": {"agree": 1, "disagree": 0}}, "HSE06-D3(BJ) against r²SCAN+rVV10": {"on_each_member's_sign": {"agree": 2, "disagree": 0}, "on_each_pair's_order": {"agree": 1, "disagree": 0}, "mean_difference": 0.1, "mean_absolute_difference_as_percent_of_the_mean_size": 21.3, "mean_absolute_difference_in_changes_between_members_as_percent_of_their_mean_size": 9.1}, "rev-vdW-DF2 against r²SCAN+rVV10": {"on_each_member's_sign": {"agree": 2, "disagree": 0}, "on_each_pair's_order": {"agree": 1, "disagree": 0}, "mean_difference": 0.07, "mean_absolute_difference_as_percent_of_the_mean_size": 14.9, "mean_absolute_difference_in_changes_between_members_as_percent_of_their_mean_size": 18.2}, "RPBE against r²SCAN+rVV10": {"on_each_member's_sign": {"agree": 1, "disagree": 1}, "on_each_pair's_order": {"agree": 1, "disagree": 0}, "mean_difference": 0.55, "mean_absolute_difference_as_percent_of_the_mean_size": 117.0, "mean_absolute_difference_in_changes_between_members_as_percent_of_their_mean_size": 54.5}, "ωB97M-V on a cluster against r²SCAN+rVV10": {"on_each_member's_sign": {"agree": 2, "disagree": 0}, "on_each_pair's_order": {"agree": 1, "disagree": 0}, "mean_difference": 0.095, "mean_absolute_difference_as_percent_of_the_mean_size": 20.2, "mean_absolute_difference_in_changes_between_members_as_percent_of_their_mean_size": 4.5}}}, {"quantity": "the reaction energy, in eV", "methods_and_checks": ["Plane-wave PAW DFT on slabs in VASP 6.6.1, with no zero-point terms. A learned potential proposed the structures, r²SCAN+rVV10 converged them, and any other method is a single point on those. Where 17 saddles from the same search were set against experiments, mostly for small molecules on silicon and metals, r²SCAN+rVV10's energy from the gas was off by 0.38 eV on average (70% of their mean size), and too low in 16. Against seven measured activation energies of eliminations from silanes, halodisilanes and germanes in the gas, r²SCAN+rVV10 with zero-point terms was off by 0.18 eV on average (8%), and missed our mark on the changes between like reactions (0.28 eV off, or about 100% of their mean size). On those molecules ωB97M-V (7%) and CCSD(T) (5%) met our marks. The highest step of one atom's removal didn't predict the measured activation energies of eight whole etches of Si and SiO₂, and missed our mark. Three of those, all by halogens or their atoms, had a stage for which no path to a stable product was found, and the other five were off by 0.8 eV on average (about 80%). These checks, and any counts of repeated searches, are from calculations in our DFT code, another code. The quickest 26 of 28 steps that were searched afresh in both codes had the same sort of outcome, though in one a search found only a part of the path. Their r²SCAN+rVV10 barriers and other energies differed by a mean 0.018 eV (under 2%), and by at most 0.05 eV but for two reaction energies (0.13 and 0.28 eV), whose searches probably found different products. The other 2 weren't compared. RPBE has no dispersion term, so can put a state that dispersion binds, as it does a large adsorbed molecule, far too high. The methods' agreement is therefore also counted without it. A value “on a cluster” is a hybrid's on the slab, corrected to the named method on a cluster that is cut from it, and so isn't independent of that hybrid's."], "members": [{"member": "0, (*O)₂SiF₂, bond to *O (a back bond)", "note": "It's to the lowest product found. The path's own is +1.32 eV in r²SCAN+rVV10.", "r²SCAN+rVV10": 1.01, "HSE06-D3(BJ)": 1.38, "rev-vdW-DF2": 1.37, "RPBE": 2.8}, {"member": "1, (*O)SiF₃, bond to *O (a back bond)", "note": "Its own record lists a doubt. It's to the lowest product found. The path's own is +0.48 eV in r²SCAN+rVV10.", "r²SCAN+rVV10": -0.13, "HSE06-D3(BJ)": -0.06, "rev-vdW-DF2": -0.18, "RPBE": -0.07}], "agreement": {"margin": 0.03, "all methods but RPBE": {"on_each_member's_sign": {"agree": 2, "disagree": 0}, "on_each_pair's_order": {"agree": 1, "disagree": 0}}, "all methods": {"on_each_member's_sign": {"agree": 2, "disagree": 0}, "on_each_pair's_order": {"agree": 1, "disagree": 0}}, "HSE06-D3(BJ) against r²SCAN+rVV10": {"on_each_member's_sign": {"agree": 2, "disagree": 0}, "on_each_pair's_order": {"agree": 1, "disagree": 0}, "mean_difference": 0.22, "mean_absolute_difference_as_percent_of_the_mean_size": 38.6, "mean_absolute_difference_in_changes_between_members_as_percent_of_their_mean_size": 26.3}, "rev-vdW-DF2 against r²SCAN+rVV10": {"on_each_member's_sign": {"agree": 2, "disagree": 0}, "on_each_pair's_order": {"agree": 1, "disagree": 0}, "mean_difference": 0.155, "mean_absolute_difference_as_percent_of_the_mean_size": 36.0, "mean_absolute_difference_in_changes_between_members_as_percent_of_their_mean_size": 36.0}, "RPBE against r²SCAN+rVV10": {"on_each_member's_sign": {"agree": 2, "disagree": 0}, "on_each_pair's_order": {"agree": 1, "disagree": 0}, "mean_difference": 0.925, "mean_absolute_difference_as_percent_of_the_mean_size": 162.3, "mean_absolute_difference_in_changes_between_members_as_percent_of_their_mean_size": 151.8}}}]}